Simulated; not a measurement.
{"formula": "Sb7O5F11", "space_group": "C2", "property": "electric field gradients and quadrupole couplings", "method": {"name": "r²SCAN", "program": "dft", "known_error": "In our tests on 74 crystals, 83 quadrupole couplings of various elements lay typically 10% from the measured ones, and within 25% four times in five, though small ones can be far off."}, "notes": ["The gradients are for atoms at rest. Vzz is the tensor's principal value of largest size. A coupling is the size of eQVzz/h, for the isotope's tabulated quadrupole moment Q (Stone, IAEA, INDC(NDS)-0833, 2021). A site's number counts its element's sites in the structure's order.", "Spin–orbit coupling is left out, which can move the gradients at and beside Sb. In our tests it moved some heavy elements' by next to nothing, and Bi's in Bi₂Se₃ by over half.", "The remaining notes are on the crystal's structure and ground state.", "The gap in r²SCAN is typically 20 to 30% too narrow, by our tests."], "caution": "The crystal's structure or ground state is in some doubt; see the notes after the results.", "structure": {"cell": {"a": 14.821, "b": 5.618, "c": 9.091, "beta": 103.9}, "sites": [["Sb", "2a", 0, 0, 0], ["Sb", "4c", 0.0687, 0.3197, 0.7304], ["Sb", "4c", 0.1062, 0.8945, 0.4253], ["Sb", "4c", 0.2072, 0.3289, 0.1603], ["O", "2b", 0, 0.0256, 0.5], ["O", "4c", 0.0376, 0.1176, 0.2405], ["O", "4c", 0.0996, 0.2308, 0.9764], ["F", "2b", 0, 0.491, 0.5], ["F", "4c", -0.0031, 0.5924, 0.2108], ["F", "4c", 0.1533, 0.8226, 0.676], ["F", "4c", 0.1774, 0.1854, 0.4912], ["F", "4c", 0.2116, 0.7259, 0.9669], ["F", "4c", 0.2096, -0.0027, 0.2244]], "relaxed_in": "r²SCAN", "starting_structure": "a guess, made by putting other elements into another crystal's structure, and relaxing or resizing it with learned potentials"}, "values": {"sites": {"Sb1": {"Vzz_1e21_V_per_m2": -35.5, "asymmetry": 0.43, "Vzz_axis": "along b", "isotope": "121Sb", "quadrupole_coupling_size_MHz": 466, "highest_NQR_line_MHz": 135}, "Sb2": {"Vzz_1e21_V_per_m2": -39.7, "asymmetry": 0.32, "Vzz_axis": "at 56° to its shortest bond (to F)", "isotope": "121Sb", "quadrupole_coupling_size_MHz": 521, "highest_NQR_line_MHz": 153}, "Sb3": {"Vzz_1e21_V_per_m2": -37.8, "asymmetry": 0.18, "Vzz_axis": "at 57° to its shortest bond (to F)", "isotope": "121Sb", "quadrupole_coupling_size_MHz": 497, "highest_NQR_line_MHz": 148}, "Sb4": {"Vzz_1e21_V_per_m2": -36.6, "asymmetry": 0.29, "Vzz_axis": "at 45° to its shortest bond (to F)", "isotope": "121Sb", "quadrupole_coupling_size_MHz": 480, "highest_NQR_line_MHz": 142}, "O1": {"Vzz_1e21_V_per_m2": 8.78, "asymmetry": 0.5, "isotope": "17O", "quadrupole_coupling_size_MHz": 5.44, "highest_NQR_line_MHz": 1.56}, "O2": {"Vzz_1e21_V_per_m2": -7.33, "asymmetry": 0.61, "isotope": "17O", "quadrupole_coupling_size_MHz": 4.54, "highest_NQR_line_MHz": 1.28}, "O3": {"Vzz_1e21_V_per_m2": -8.72, "asymmetry": 0.37, "isotope": "17O", "quadrupole_coupling_size_MHz": 5.4, "highest_NQR_line_MHz": 1.58}, "F1": {"Vzz_1e21_V_per_m2": 7.96, "asymmetry": 0.37}, "F2": {"Vzz_1e21_V_per_m2": 12.0, "asymmetry": 0.07}, "F3": {"Vzz_1e21_V_per_m2": 7.84, "asymmetry": 0.22}, "F4": {"Vzz_1e21_V_per_m2": 12.0, "asymmetry": 0.08}, "F5": {"Vzz_1e21_V_per_m2": 13.2, "asymmetry": 0.1}, "F6": {"Vzz_1e21_V_per_m2": 12.5, "asymmetry": 0.14}}}, "ground_state": {"method": "r²SCAN", "program": "dft", "energy_above_hull_meV_per_atom": 24, "magnetic_order": "none"}, "notes_on_the_results": {"notes": ["By Löwdin's projections, Sb2's p orbital along the axis of Vzz holds 0.72 electrons, and the two across it 0.46 each on average; Sb3's p orbital along the axis of Vzz holds 0.75 electrons, and the two across it 0.45 each on average; Sb4's p orbital along the axis of Vzz holds 0.71 electrons, and the two across it 0.44 each on average. These counts move charge from anions to cations, so they compare only between sites with like neighbours, and to about 0.03 electron. In our tests such counts followed large changes of a gradient, but not always those of about 10%.", "The remaining notes are on the crystal's structure and ground state.", "The crystal's relaxation moved far from the starting structure."]}, "run_times": {"this_property": ["r²SCAN single point with electric field gradients (23 atoms, 120 k-points): 13 s on 16 vCPUs (AMD EPYC).", "r²SCAN single point (23 atoms, 120 k-points): 30 s on 16 vCPUs (AMD EPYC).", "Together these used 11 vCPU-minutes."]}}